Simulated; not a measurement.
{"formula": "Ba5BiI5", "space_group": "C2/m", "property": "band gap", "method": {"name": "HSE06, without phonons or spin–orbit coupling, but for the values that name the coupling", "program": "dft", "known_error": "In our tests HSE06 closed several narrow gaps, of up to 0.3 eV, and an optical one of 0.75 eV. A zero can also be false where the real crystal has a lower symmetry."}, "notes": ["The calculation keeps the crystal's symmetry, so it could miss a gap that needs orbitals or charges to order, or atoms to pair."], "structure": {"cell": {"a": 15.438, "b": 6.971, "c": 9.905, "beta": 108.68}, "sites": [["Ba", "2a", 0, 0, 0], ["Ba", "4i", 0.3342, 0, 0.1591], ["Ba", "4i", 0.3399, 0, 0.6752], ["Bi", "2b", 0, 0.5, 0], ["I", "2d", 0, 0.5, 0.5], ["I", "4i", 0.1611, 0, 0.8177], ["I", "4i", 0.1651, 0, 0.3417]], "relaxed_in": "r²SCAN+rVV10", "starting_structure": "a calculated one from the Alexandria database"}, "values": {"band_gap_eV": 0.0, "band_gap_with_spin_orbit_eV": 0.0}, "ground_state": {"method": "r²SCAN+rVV10", "program": "dft", "energy_above_hull_meV_per_atom": 26, "band_gap_eV": 0.0, "band_gap_with_spin_orbit_eV": 0.0, "magnetic_order": "none"}, "notes_on_the_results": {"notes": ["When HSE06 is made self-consistent with spin–orbit coupling, there is still no gap."]}, "run_times": {"this_property": ["HSE06 single point with band energies (11 atoms, 36 k-points, bands at 9 k-points): 3.2 min on 32 vCPUs (AMD EPYC).", "r²SCAN+SOC single point with band energies (11 atoms, 72 k-points, with a search for the band edges over many further k-points): 3.2 min on 16 vCPUs (Intel Xeon).", "HSE06+SOC single point with band energies (11 atoms, 36 k-points, bands at 3 k-points): 5.1 min on 32 vCPUs (Intel Xeon).", "r²SCAN single point (11 atoms, 30 k-points): 26 s on 4 vCPUs (Intel Xeon).", "r²SCAN single point (11 atoms, 200 k-points): 10 s on 16 vCPUs (AMD EPYC).", "r²SCAN single point with band energies (11 atoms, 108 k-points, bands at 156 k-points): 23 s on 16 vCPUs (AMD EPYC).", "Together these used 5.5 vCPU-hours."]}}